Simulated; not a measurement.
{"formula": "TeO2", "space_group": "Pbca", "property": "surface energy and band edges", "of": {"face": "(0 2 1)", "termination": "O, with Te at 0.27 Å beneath it as cut"}, "method": {"name": "r²SCAN+rVV10 on a slab, with HSE06 for the band edges that are marked so", "program": "dft", "known_error": "In our tests on ten faces, ionisation energies were on average 0.4 eV off in HSE06 and 0.8 in r²SCAN, and up to 1.1 and 1.7 too low (MgO), and seven faces' affinities 0.3 and 0.4 eV off on average, and up to 0.9 and 1.2; the surface energy is untested."}, "notes": ["Layers, chains or molecules can stay where the learned potential left them, with forces under the limit, so the outer atoms' moves are unsure.", "The cut breaks no bond between nearest neighbours.", "The slab is bare and stoichiometric. A learned potential (PET-OMat) chose its cut and starting positions, from which r²SCAN+rVV10 relaxed it, with its middle held. A reconstruction may have been missed.", "The values leave out spin–orbit coupling.", "The remaining notes are on the crystal's structure and ground state.", "A crystal with this formula and space group has been made, but this one began from another, predicted structure, and needn't have the same arrangement of atoms.", "The gap in r²SCAN+rVV10 is typically 20 to 30% too narrow, by our tests."], "values": {"surface_energy_J_per_m2": 0.28, "ionisation_energy_eV": 5.87, "electron_affinity_eV": 2.82, "ionisation_energy_hse06_eV": 6.33, "electron_affinity_hse06_eV": 2.46, "gap_at_face_eV": 3.05, "tensile_surface_stress_averaged_over_directions_N_per_m": 0.2, "outer_atoms_move_out_from_slab_middle_A": {"O": 0.04}}, "structure": {"cell": {"a": 5.21, "b": 13.784, "c": 5.105}, "sites": [["Te", "8c", 0.1869, 0.1276, 0.0755], ["O", "8c", 0.0171, 0.2076, 0.3325], ["O", "8c", 0.1375, 0.5476, 0.3272]], "relaxed_in": "r²SCAN+rVV10", "starting_structure": "a calculated one from the Alexandria database", "slab": {"atoms": 120, "thickness_A": 20.5, "surface_cell": {"a": 5.21, "b": 17.15, "gamma": 90.0}}}, "ground_state": {"method": "r²SCAN+rVV10", "program": "dft", "energy_above_hull_meV_per_atom": 9, "magnetic_order": "none"}, "notes_on_the_results": {"notes": ["The remaining notes are on the crystal's structure and ground state.", "The crystal lies 9 meV per atom above another structure of this formula, a measured one (COD 1530871) in space group P4_32_12, whose strongest bonds, judged by their lengths, form a three-dimensional network."]}, "run_times": {"this_property": ["The learned potential PET-OMat, first guess at the structure, which DFT may not use (24 atoms): 11 s on 4 vCPUs (Intel Xeon).", "The learned potential PET-OMat, screening and relaxations of candidate slabs, 4 runs: from 52 s (at most 128 atoms, 1 face) to 10 min (at most 128 atoms, 13 faces) on 16 vCPUs (AMD EPYC), summing to 18 min.", "r²SCAN+rVV10 relaxation in a fixed cell, 10 runs (cell with vacuum): from 13 s (24 atoms, 16 k-points, 7 steps) to 60 s (120 atoms, 4 k-points, 5 steps) on 16 vCPUs (AMD EPYC), summing to 6.0 min.", "r²SCAN+rVV10 single point, 10 runs (cell with vacuum): from 12 s (72 atoms, 3 k-points) to 63 s (120 atoms, 8 k-points) on 16 vCPUs (AMD EPYC), summing to 4.3 min.", "r²SCAN+rVV10 single point, 8 runs: from 14 s (24 atoms, 9 k-points, cell with vacuum) to 23 s (24 atoms, 16 k-points, cell with vacuum) on 4 vCPUs (AMD EPYC), summing to 2.4 min.", "r²SCAN+rVV10 single point with band energies, 5 runs (cell with vacuum): from 36 s (48 atoms, 16 k-points, bands at 28 k-points) to 2.8 min (120 atoms, 8 k-points, bands at 18 k-points) on 16 vCPUs (AMD EPYC), summing to 6.7 min.", "r²SCAN+rVV10 single point with band energies (24 atoms, 18 k-points, bands at 1 k-point): 10 s on 4 vCPUs (AMD EPYC).", "HSE06 single point, 6 runs: from 14 s (24 atoms, 18 k-points) to 2.2 min (72 atoms, 3 k-points, cell with vacuum) on 16 vCPUs (AMD EPYC), summing to 5.0 min.", "Together these used 11 vCPU-hours.", "These runs were for 5 cuts of its faces together."]}}